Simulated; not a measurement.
{"material": "amorphous SiO₂/largely crystalline HfO₂ with an oxide layer of 50% Tl and 50% Y", "family": "dipole layers between amorphous silica and largely crystalline hafnia", "design": {"dopant": "Y", "codopant": "Tl", "share": 50}, "added_cations_1e14_per_cm2": {"Tl": 3.63, "Y": 3.63}, "method": "Learned potentials made this structure. NEP89 quenched the two films, and PET-MAD relaxed them, and then, with every mass set to 25 u, melted the middle of the stack at 5000 K, held it at 3200 K for 4.5 ps, cooled it to 1400 K in 9 ps and then to 100 K, and relaxed it. r²SCAN at 500 eV (PAW, Γ point, dipole correction) then relaxed it for up to 12 steps, towards 0.12 eV/Å. Atoms tagged 0 stayed where the potentials put them, and those tagged 2 moved as one body. The undoped stacks' and crystalline oxides' values were calculated beforehand in the DFT code, with the same PAW files. A threshold shift is the vacuum step of a blank, which is the same stack with a layer of HfO₂, less this stack's.", "check_against_measurements": "This method missed its check: for six elements, differences between mean shifts were 0.32 V off, where 0.25 was allowed and predicting no change gives 0.44. That supports a large change's direction, and not its size. The other quantities are unchecked. No measured shift was compared for Tl. Measured with Y alone, in other stacks: −0.14 V for 0.1 nm of its oxide, and −0.22 V for 0.7 nm (Zheng et al., IEEE Transactions on Electron Devices, 2022).", "limits": "There is no silicon channel, gate metal or fixed charge, and the layer was put at the interface by hand. The potentials have no explicit long-range electrostatics. PET-MAD's energies favour large dipoles more than r²SCAN's do, so it probably exaggerates differences between layers. The slab's free faces can set its gap. The melt's height is fixed by an assumed volume for each oxide, which the added thickness mostly repeats.", "note": "This is one small glass. Its step scatters from glass to glass by 0.6 to 1.2 V, depending on the layer, so only the mean of many is a prediction. A state's shares are as the DFT code divides it among the atoms, and another division would give other shares.", "zero_of_the_shifts": "The blank only adds HfO₂ to HfO₂, which should shift nothing, yet its vacuum step lies 0.26 ± 0.05 V from that of the stack with no layer, for an unknown cause. So the zero of these shifts is unsure by about that much, and those from the blank were mostly more negative than the measured ones.", "threshold_shift_of_all_cells_V": {"mean": -0.823, "standard_error": 0.08, "cells": 124, "mean_from_the_stack_with_no_layer": -0.56}, "r2SCAN": {"vacuum_step_hafnia_less_silica_eV": -0.364, "slab_gap_eV": 3.455, "highest_filled_state_shares": {"O": 0.95, "Si": 0.0, "Hf": 0.04, "Tl": 0.0, "Y": 0.0}, "lowest_empty_state_shares": {"O": 0.39, "Si": 0.1, "Hf": 0.03, "Tl": 0.42, "Y": 0.06}, "threshold_shift_V": -1.494, "largest_force_left_eV_per_angstrom": 0.11, "dopants": {"Tl": {"effective_coordination_number": 4.02, "oxygen_bond_angstrom": 2.762, "share_of_its_oxygens_on_Si": 0.69, "share_of_its_oxygens_on_Hf": 0.44}, "Y": {"effective_coordination_number": 5.98, "oxygen_bond_angstrom": 2.267, "share_of_its_oxygens_on_Si": 0.3, "share_of_its_oxygens_on_Hf": 0.74}}, "Si_O_Si_bridges": 42, "oxygens_on_one_Si": 11, "O_O_bonds": 0}, "structure_from_the_learned_potentials": {"cell_angstrom": [10.5, 10.5, 29.0], "elements": "O O Si O Si O O O O O Si Si O O O O O O O Si O O Si O O O O O Si O O O O Si O Si O Si O O Si O O O Si O O O Si O Si Si Si Si Si O O O O O O O O O Si Si Si Si O Si O Si Hf O O O Hf Hf O O O O O O Hf Hf O O O O O O O O O O O O O O O Hf Hf O O Hf Hf O O Hf Hf O O O Hf O O Hf Hf Hf O Hf O O O O O Hf O O Hf Hf O Hf O O O O Hf Hf O O Hf Hf Tl Tl O Tl O O O Y O Y Y O O Tl O Y", "tags": "0001001101111000001110110011010100000101011001001011111111001111100000001122122121212221211112212222221121111222212211221121211222112111121211121111111111111111", "positions_angstrom": [[3.497, 2.172, 6.127], [4.709, 10.22, 8.454], [0.591, 2.062, 8.489], [7.474, 2.558, 9.208], [2.102, 1.363, 6.137], [1.678, 7.81, 5.029], [0.721, 2.16, 10.089], [4.485, 7.316, 13.212], [9.574, 1.588, 8.145], [8.715, 0.376, 10.251], [6.879, 4.016, 9.636], [9.385, 5.242, 11.174], [5.685, 3.73, 10.614], [1.025, 2.388, 5.472], [9.637, 4.157, 6.22], [4.038, 8.484, 5.681], [7.383, 0.137, 8.096], [5.687, 0.768, 6.287], [2.533, 8.332, 14.695], [5.294, 8.162, 12.068], [10.293, 5.964, 10.03], [10.448, 8.305, 8.762], [4.233, 1.041, 9.183], [8.012, 4.83, 10.453], [1.365, 6.654, 7.41], [8.922, 6.267, 7.84], [8.339, 7.734, 10.098], [2.345, 7.784, 9.675], [2.509, 8.99, 5.787], [9.086, 9.238, 12.234], [2.26, 10.498, 5.262], [3.431, 1.338, 10.443], [4.19, 7.248, 8.058], [8.236, 1.189, 8.964], [9.948, 6.637, 5.494], [6.011, 10.142, 7.428], [7.526, 5.428, 5.8], [3.749, 6.876, 9.638], [5.747, 3.474, 6.202], [6.088, 0.115, 14.489], [4.978, 2.168, 6.741], [9.095, 6.461, 12.256], [10.064, 3.927, 11.801], [4.911, 2.234, 8.384], [9.001, 5.64, 6.348], [5.065, 9.78, 12.198], [5.216, 6.1, 6.162], [1.629, 1.094, 7.685], [0.428, 2.539, 11.664], [0.963, 3.523, 7.849], [3.792, 7.304, 14.688], [9.47, 7.06, 9.131], [5.795, 0.579, 12.986], [2.43, 5.112, 16.261], [8.362, 7.836, 11.731], [4.787, 7.707, 10.612], [6.86, 7.859, 12.297], [1.834, 2.762, 12.378], [6.573, 4.87, 8.255], [2.074, 9.091, 7.34], [7.323, 0.815, 12.361], [4.884, 1.902, 12.844], [10.016, 1.295, 12.305], [1.915, 3.671, 15.82], [8.766, 0.319, 11.852], [6.244, 4.941, 6.648], [4.938, 7.596, 6.69], [1.471, 7.997, 8.335], [6.199, 8.6, 6.962], [1.042, 6.544, 5.81], [1.518, 5.007, 5.527], [0.704, 3.779, 6.246], [9.891, 8.992, 19.935], [2.988, 2.359, 18.23], [6.355, 6.56, 22.156], [9.855, 4.037, 21.966], [6.372, 3.824, 19.771], [8.105, 5.444, 22.448], [8.1, 9.324, 23.902], [6.335, 2.336, 18.141], [6.355, 4.035, 21.964], [8.058, 2.651, 20.033], [2.854, 6.559, 22.157], [4.401, 0.146, 16.638], [4.604, 5.445, 22.448], [1.103, 0.197, 22.434], [8.108, 6.885, 23.968], [9.696, 2.455, 18.134], [9.854, 1.316, 22.148], [1.127, 7.847, 20.068], [1.077, 10.382, 20.339], [6.399, 10.341, 18.362], [4.656, 2.675, 20.066], [4.602, 9.325, 23.906], [4.604, 6.884, 23.971], [1.283, 5.234, 20.154], [6.352, 9.288, 21.952], [4.602, 4.071, 23.917], [9.854, 6.562, 22.146], [4.602, 1.629, 23.962], [9.855, 9.291, 21.95], [6.355, 8.034, 23.538], [4.645, 6.47, 18.609], [1.203, 6.144, 16.459], [2.854, 9.285, 21.952], [9.65, 9.38, 16.656], [9.781, 3.808, 19.787], [1.082, 2.758, 20.016], [1.064, 10.027, 16.348], [1.103, 5.445, 22.447], [9.855, 8.033, 23.533], [1.105, 4.071, 23.919], [1.104, 1.628, 23.965], [2.89, 7.745, 18.076], [2.854, 8.034, 23.539], [2.853, 1.312, 22.146], [3.023, 5.122, 17.896], [4.6, 1.148, 18.576], [9.854, 2.778, 23.546], [6.354, 2.778, 23.544], [2.816, 10.273, 18.438], [2.953, 9.269, 16.587], [8.103, 4.071, 23.92], [9.906, 5.199, 18.291], [2.852, 4.035, 21.963], [4.614, 10.427, 20.272], [4.564, 7.857, 20.116], [4.602, 0.196, 22.432], [1.099, 6.884, 23.968], [6.354, 1.312, 22.15], [8.068, 1.186, 18.585], [2.876, 3.732, 19.773], [8.104, 1.629, 23.966], [2.822, 8.981, 19.939], [9.748, 10.332, 18.438], [8.079, 5.152, 20.256], [8.129, 7.941, 19.904], [1.103, 9.324, 23.904], [1.054, 6.453, 18.5], [8.104, 0.198, 22.433], [6.133, 7.786, 18.169], [8.078, 10.458, 20.314], [6.36, 9.01, 19.873], [2.854, 2.778, 23.542], [2.655, 1.714, 14.613], [2.046, 9.523, 12.386], [4.514, 5.212, 20.217], [9.96, 4.009, 15.891], [3.496, 5.756, 15.171], [6.221, 5.179, 18.228], [10.106, 7.873, 18.08], [8.063, 6.57, 18.2], [4.667, 7.968, 15.887], [6.381, 9.39, 16.278], [1.089, 1.219, 18.491], [3.515, 5.395, 10.163], [8.204, 8.052, 16.291], [6.672, 2.441, 15.451], [8.267, 0.341, 16.499], [3.802, 3.426, 11.388]]}, "structure_after_r2SCAN": {"cell_angstrom": [10.5, 10.5, 29.0], "elements": "O O Si O Si O O O O O Si Si O O O O O O O Si O O Si O O O O O Si O O O O Si O Si O Si O O Si O O O Si O O O Si O Si Si Si Si Si O O O O O O O O O Si Si Si Si O Si O Si Hf O O O Hf Hf O O O O O O Hf Hf O O O O O O O O O O O O O O O Hf Hf O O Hf Hf O O Hf Hf O O O Hf O O Hf Hf Hf O Hf O O O O O Hf O O Hf Hf O Hf O O O O Hf Hf O O Hf Hf Tl Tl O Tl O O O Y O Y Y O O Tl O Y", "tags": "0001001101111000001110110011010100000101011001001011111111001111100000001122122121212221211112212222221121111222212211221121211222112111121211121111111111111111", "positions_angstrom": [[3.497, 2.172, 6.127], [4.709, 10.22, 8.454], [0.591, 2.062, 8.489], [7.471, 2.559, 9.21], [2.102, 1.363, 6.137], [1.678, 7.81, 5.029], [0.682, 2.192, 10.089], [4.443, 7.849, 13.348], [9.574, 1.588, 8.145], [8.688, 0.382, 10.257], [6.87, 4.017, 9.632], [9.348, 5.27, 11.189], [5.645, 3.763, 10.568], [1.025, 2.388, 5.472], [9.637, 4.157, 6.22], [4.038, 8.484, 5.681], [7.383, 0.137, 8.096], [5.687, 0.768, 6.287], [2.514, 9.11, 14.654], [5.272, 8.36, 12.044], [10.265, 5.984, 10.048], [10.448, 8.305, 8.762], [4.236, 1.041, 9.185], [7.99, 4.836, 10.458], [1.365, 6.654, 7.41], [8.922, 6.267, 7.84], [8.317, 7.756, 10.087], [2.338, 7.813, 9.669], [2.509, 8.99, 5.787], [9.007, 9.28, 12.235], [2.26, 10.498, 5.262], [3.334, 1.389, 10.362], [4.19, 7.248, 8.058], [8.236, 1.189, 8.964], [9.948, 6.637, 5.494], [6.011, 10.142, 7.428], [7.526, 5.428, 5.8], [3.733, 6.916, 9.647], [5.747, 3.474, 6.202], [5.869, 0.243, 14.342], [4.978, 2.168, 6.741], [9.029, 6.492, 12.257], [10.031, 3.956, 11.817], [4.911, 2.234, 8.384], [9.001, 5.64, 6.348], [5.189, 9.988, 11.896], [5.216, 6.1, 6.162], [1.629, 1.094, 7.685], [0.395, 2.572, 11.667], [0.963, 3.523, 7.849], [3.656, 7.957, 14.773], [9.455, 7.075, 9.134], [5.768, 0.745, 12.842], [2.075, 5.972, 16.314], [8.307, 7.872, 11.725], [4.723, 7.732, 10.67], [6.798, 7.892, 12.268], [1.807, 2.775, 12.368], [6.573, 4.87, 8.255], [2.074, 9.091, 7.34], [7.358, 0.979, 12.389], [4.869, 2.058, 12.663], [10.01, 1.316, 12.304], [1.422, 4.555, 15.972], [8.743, 0.365, 11.859], [6.244, 4.941, 6.648], [4.938, 7.596, 6.69], [1.471, 7.997, 8.335], [6.199, 8.6, 6.962], [1.042, 6.544, 5.81], [1.518, 5.007, 5.527], [0.704, 3.779, 6.246], [9.666, 9.965, 19.907], [2.784, 3.28, 18.188], [6.123, 7.517, 22.128], [9.623, 4.994, 21.938], [6.126, 4.747, 19.742], [7.873, 6.402, 22.42], [7.868, 10.281, 23.874], [6.094, 3.248, 18.113], [6.123, 4.993, 21.936], [7.814, 3.576, 20.004], [2.622, 7.516, 22.129], [4.193, 0.909, 16.545], [4.372, 6.403, 22.42], [0.871, 1.154, 22.406], [7.876, 7.842, 23.94], [9.441, 3.384, 18.103], [9.622, 2.274, 22.12], [0.89, 8.803, 20.092], [0.849, 11.355, 20.292], [6.169, 11.247, 18.34], [4.421, 3.592, 20.04], [4.37, 10.282, 23.878], [4.372, 7.841, 23.943], [1.058, 6.178, 20.169], [6.12, 10.245, 21.924], [4.37, 5.028, 23.889], [9.622, 7.52, 22.118], [4.37, 2.586, 23.934], [9.623, 10.248, 21.922], [6.123, 8.992, 23.51], [4.424, 7.411, 18.551], [0.965, 7.132, 16.474], [2.622, 10.243, 21.924], [9.437, 10.24, 16.615], [9.538, 4.727, 19.777], [0.853, 3.705, 19.961], [0.862, 10.811, 16.191], [0.871, 6.402, 22.419], [9.623, 8.99, 23.505], [0.873, 5.028, 23.891], [0.872, 2.586, 23.936], [2.621, 8.648, 18.122], [2.622, 8.991, 23.511], [2.621, 2.269, 22.118], [2.74, 6.021, 17.904], [4.382, 2.066, 18.542], [9.622, 3.736, 23.518], [6.122, 3.735, 23.516], [2.563, 11.184, 18.353], [2.718, 10.061, 16.562], [7.871, 5.028, 23.892], [9.696, 6.117, 18.296], [2.62, 4.992, 21.935], [4.36, 11.374, 20.233], [4.335, 8.804, 20.065], [4.37, 1.153, 22.404], [0.867, 7.841, 23.94], [6.122, 2.269, 22.122], [7.824, 2.118, 18.549], [2.657, 4.67, 19.754], [7.872, 2.586, 23.938], [2.585, 9.938, 19.912], [9.528, 11.27, 18.35], [7.844, 6.086, 20.226], [7.915, 8.897, 19.911], [0.871, 10.281, 23.876], [0.825, 7.399, 18.542], [7.872, 1.156, 22.405], [5.959, 8.689, 18.198], [7.868, 11.414, 20.271], [6.139, 9.937, 19.868], [2.622, 3.735, 23.514], [2.665, 2.7, 14.911], [2.101, 10.093, 12.316], [4.272, 6.151, 20.172], [9.537, 4.976, 15.948], [3.176, 6.438, 15.173], [5.987, 6.096, 18.21], [9.888, 8.809, 18.101], [7.857, 7.463, 18.254], [4.43, 8.514, 16.102], [6.159, 10.088, 16.35], [0.86, 2.182, 18.443], [3.48, 5.429, 10.137], [8.028, 8.876, 16.31], [6.53, 2.87, 15.138], [7.996, 1.169, 16.407], [3.744, 3.481, 11.32]]}, "run_times": ["melt and quench of 2 cells with the learned potential PET-MAD, 64 runs (160 atoms): 2,143 to 5,660 s each on 4 vCPUs (AMD EPYC, Intel Xeon).", "r²SCAN relaxation, 124 runs (160 atoms): 97 to 1,588 s each on 16 vCPUs (AMD EPYC, Intel Xeon).", "HSE06 single point, 4 runs (160 atoms): 531 to 1,010 s each on 16 vCPUs (AMD EPYC, Intel Xeon)."]}